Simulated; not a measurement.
{"formula": "Li6FeN4", "space_group": "P4_2/nmc", "property": "effective masses", "method": {"name": "r²SCAN without spin–orbit coupling or phonons, as the bare bands' conductivity masses, averaged over each edge's carriers at 300 K", "program": "The DFT code and BoltzTraP2 26.3.1", "known_error": "We have no test on magnets, whose masses depend strongly on the functional."}, "notes": ["A carrier's mass is the harmonic mean over directions.", "The distance to the next band is the least at one k-point, among the states within 0.1 eV of the edge.", "The moments are held in their order, which a real crystal may have lost at 300 K. Another order, even of nearly the same energy, can halve or double a heavy mass.", "The remaining notes are on the crystal's structure and ground state.", "r²SCAN can choose the wrong magnetic order, or give one to a crystal that really has none."], "caution": "Some of these results are doubtful; see the notes after them.", "structure": {"origin_choice": 2, "cell": {"a": 6.4, "c": 4.836}, "sites": [["Li", "4d", 0.25, 0.25, 0.1426], ["Li", "8f", 0.5351, 0.4649, 0.25], ["Fe", "2a", 0.75, 0.25, 0.75], ["N", "8g", 0.25, 0.5155, 0.4353]], "relaxed_in": "r²SCAN", "starting_structure": "a calculated one from the Materials Project"}, "values": {"electron_mass_mₑ": 1.4, "electron_masses_by_direction_mₑ": {"in the ab plane": 1.1, "along c": 4.4}, "electron_density_of_states_mass_mₑ": 2.5, "effective_density_of_conduction_states_at_300_K_per_cm3": 9.8e+19, "conduction_bottom_at": "X", "distance_to_the_next_conduction_band_of_its_spin_eV": 0.21, "hole_mass_mₑ": 1.3, "hole_masses_by_direction_mₑ": {"in the ab plane": 1.1, "along c": 2.3}, "hole_density_of_states_mass_mₑ": 1.3, "effective_density_of_valence_states_at_300_K_per_cm3": 3.9e+19, "valence_top_at": "Z", "distance_to_the_next_valence_band_of_its_spin_eV": 0.45}, "ground_state": {"method": "r²SCAN", "program": "dft", "energy_above_hull_meV_per_atom": 0, "magnetic_order": "antiferromagnetic"}, "notes_on_the_results": {"notes": ["The gap of these bands, 0.92 eV, is well under HSE06's, 1.72, but HSE06 can overstate the gaps of such compounds, so either may be the nearer.", "The remaining notes are on the crystal's structure and ground state.", "Without a U, the gap in r²SCAN of a compound with moments on an open d shell can be several times too narrow."]}, "run_times": {"this_property": ["r²SCAN single point with band energies, 5 runs (22 atoms, 180 k-points, spin-polarised): from 27 s (bands at 36 k-points) to 70 s (bands at 320 k-points) on 16 vCPUs (Intel Xeon), summing to 4.0 min.", "BoltzTraP2, band interpolation and Boltzmann transport (22 atoms, 12 bands, 454 irreducible k-points): 7 s on 4 vCPUs (AMD EPYC).", "Together these used 64 vCPU-minutes."]}}